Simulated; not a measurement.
{"formula": "Ba2Ca3Pt2", "space_group": "C2/m", "property": "plasma frequency and Fermi velocity", "method": {"name": "r²SCAN", "program": "The DFT code and BoltzTraP2 26.3.1", "known_error": "In our tests on 28 metals, its plasma frequencies missed the measured ones by 13% in the median and were mostly too high, most of all in the magnets Fe and FeSn, at 1.7 and 2.6 times the measured."}, "notes": ["BoltzTraP2 interpolated the bands from 4912 irreducible k-points. The sums over the Fermi surface are at 300 K, without spin–orbit coupling. The plasma frequency is Drude's, unscreened. All electrons are taken to have one mean free path λ, which isn't calculated. Correlations that make electrons heavier are left out."], "structure": {"cell": {"a": 13.355, "b": 4.213, "c": 9.604, "beta": 117.64}, "sites": [["Ba", "4i", 0.3335, 0, 0.2105], ["Ca", "2a", 0, 0, 0], ["Ca", "4i", 0.133, 0, 0.4233], ["Pt", "4i", 0.3331, 0, 0.7615]], "relaxed_in": "r²SCAN", "starting_structure": "a calculated one from the Alexandria database"}, "values": {"plasma_frequency_eV": 2.13, "rms_fermi_velocity_1e5_m_per_s": 3.43, "resistivity_times_mean_free_path_1e-16_ohm_m2": 39.2, "lowest_plasma_frequency_eV": 2.01, "highest_plasma_frequency_eV": 2.3, "resistivity_times_mean_free_path_along_best_axis_1e-16_ohm_m2": 32.7, "resistivity_times_mean_free_path_along_worst_axis_1e-16_ohm_m2": 43.6}, "ground_state": {"method": "r²SCAN", "program": "dft", "energy_above_hull_meV_per_atom": 74, "magnetic_order": "none"}, "notes_on_the_results": {"notes": ["The plasma frequency is 2.30 eV at 6° from the normal to the ab plane, 2.06 at 6° from a and 2.01 along b, with a root mean square of 2.13. On their own k-mesh, these sums have 0.50 states per eV and atom at the Fermi level.", "The resistivity times λ is 32.7 × 10⁻¹⁶ Ω m² at 13° from the normal to the ab plane, 43.5 at 13° from a and 43.6 along b, with a harmonic mean of 39.2."]}, "run_times": {"this_property": ["r²SCAN single point with band energies, 11 runs (7 atoms, 200 k-points): from 6 s (bands at 88 k-points) to 33 s (bands at 1,637 k-points) on 16 vCPUs (AMD EPYC), summing to 3.6 min.", "BoltzTraP2, band interpolation and Boltzmann transport, 4 runs (7 atoms, 5 bands): from 2 s (88 irreducible k-points) to 13 s (1,667 irreducible k-points) on 4 vCPUs (AMD EPYC), summing to 21 s.", "BoltzTraP2, band interpolation and Boltzmann transport (7 atoms, 5 bands, 4,912 irreducible k-points): 63 s on 32 vCPUs (AMD EPYC).", "Together these used 93 vCPU-minutes."]}}